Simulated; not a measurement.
{"formula": "Sr4BiNTe", "space_group": "I4mm", "property": "Seebeck coefficient against doping and temperature", "of": {"carriers": "holes"}, "method": {"name": "Boltzmann equation at a constant relaxation time, on HSE06's bands with spin–orbit coupling, as our own script fitted them to its levels and r²SCAN's", "program": "The DFT code and BoltzTraP2 26.3.1", "known_error": "In our tests on 16 doped crystals with gaps under 1 eV in r²SCAN, it missed 66 measured coefficients by 20 μV/K in the median, and nine in ten by under 70. Our checks add no k-points between the lines that a note describes, so a value can occasionally be off by several times what they show, above all where many bands cross near an edge, as in a supercell."}, "notes": ["Each mass is that of one parabolic band with as many holes and the same conductivity or Seebeck coefficient.", "The values without an axis are for grains of all orientations side by side.", "While one sign of carrier conducts, the coefficient depends on how the relaxation time changes with energy, and not on its length. The second set of values has scattering in proportion to the density of states, which in doped crystals missed measurements by more, nearly always falling short, and sometimes had the wrong sign.", "Doping only moves the Fermi level in the static crystal's bands, which is crude at 10²¹ per cm³. Phonon drag and polarons are left out, and whether the crystal can be so doped or so heated isn't calculated.", "The remaining notes are on the crystal's structure and ground state.", "Without spin–orbit coupling, the gap in r²SCAN+rVV10 of a compound of Pb, Bi or Po can be far wider than the real one, as it is in PbTe and Bi₂Te₃.", "With spin–orbit coupling a gap in r²SCAN+rVV10 is usually too narrow, so it needn't be nearer the real one than the gap without."], "caution": "Some of these results are doubtful; see the notes after them.", "values": {"net_doping_per_cm3": [1e+18, 1e+19, 1e+20, 1e+21], "seebeck_coefficient_microvolt_per_K": {"300 K": [383, 198, 73, 22], "600 K": [497, 304, 144, 44], "900 K": [550, 376, 200, 69]}, "seebeck_coefficient_with_scattering_by_density_of_states_microvolt_per_K": {"300 K": [321, 138, 23, 11], "600 K": [418, 225, 68, 16], "900 K": [452, 287, 115, 21]}, "seebeck_coefficient_by_axis_microvolt_per_K": {"a": {"300 K": [382, 198, 71, 22], "600 K": [494, 301, 140, 45], "900 K": [546, 372, 196, 71]}, "c": {"300 K": [388, 203, 85, 24], "600 K": [514, 322, 165, 43], "900 K": [576, 398, 219, 59]}}, "conductivity_over_relaxation_time_1e18_per_ohm_m_s": {"300 K": [0.068, 0.65, 5.3, 39], "600 K": [0.057, 0.56, 4.9, 37], "900 K": [0.051, 0.49, 4.5, 34]}, "conductivity_over_relaxation_time_by_axis_1e18_per_ohm_m_s": {"a": {"300 K": [0.089, 0.85, 6.8, 47], "600 K": [0.074, 0.72, 6.2, 44], "900 K": [0.064, 0.62, 5.6, 41]}, "c": {"300 K": [0.026, 0.25, 2.2, 24], "600 K": [0.024, 0.23, 2.2, 22], "900 K": [0.023, 0.23, 2.2, 20]}}, "undoped_seebeck_coefficient_microvolt_per_K": {"600 K": -143, "900 K": -112}, "undoped_seebeck_coefficient_with_scattering_by_density_of_states_microvolt_per_K": {"600 K": -311, "900 K": -259}, "undoped_seebeck_coefficient_by_axis_microvolt_per_K": {"a": {"600 K": -152, "900 K": -127}, "c": {"600 K": -79, "900 K": -16}}, "undoped_conductivity_over_relaxation_time_1e18_per_ohm_m_s": {"600 K": 0.00031, "900 K": 0.012}, "undoped_conductivity_over_relaxation_time_by_axis_1e18_per_ohm_m_s": {"a": {"600 K": 0.00041, "900 K": 0.016}, "c": {"600 K": 0.00012, "900 K": 0.0049}}, "undoped_carriers_of_each_sign_per_cm3": {"600 K": 2300000000000000.0, "900 K": 9.9e+16}, "fermi_level_below_the_valence_band_top_eV": {"300 K": [-0.05, 0.02, 0.15, 0.46], "600 K": [-0.16, -0.04, 0.12, 0.46], "900 K": [-0.31, -0.13, 0.08, 0.43]}, "conductivity_mass_in_electron_masses": {"300 K": [0.41, 0.43, 0.53, 0.72], "600 K": [0.5, 0.51, 0.58, 0.76], "900 K": [0.57, 0.58, 0.63, 0.83]}, "seebeck_mass_in_electron_masses": {"300 K": [0.42, 0.44, 0.54, 0.75], "600 K": [0.51, 0.53, 0.62, 0.75], "900 K": [0.61, 0.62, 0.69, 0.78]}, "highest_power_factor_over_relaxation_time_1e10_W_per_m_K2_s": {"300 K": 4.2, "600 K": 13, "900 K": 22}, "doping_at_that_power_factor_per_cm3": {"300 K": 6e+20, "600 K": 4e+20, "900 K": 4e+20}, "seebeck_coefficient_at_that_power_factor_microvolt_per_K": {"300 K": 44, "600 K": 84, "900 K": 120}, "with_a_coefficient_of_at_least_100_microvolt_per_K": {"highest_power_factor_over_relaxation_time_1e10_W_per_m_K2_s": {"300 K": 3.0, "600 K": 12}, "doping_at_that_power_factor_per_cm3": {"300 K": 4e+19, "600 K": 3e+20}, "seebeck_coefficient_at_that_power_factor_microvolt_per_K": {"300 K": 110, "600 K": 101}}, "gap_of_these_bands_eV": 0.94}, "structure": {"cell": {"a": 5.073, "c": 17.073}, "sites": [["Sr", "2a", 0, 0, 0], ["Sr", "2a", 0, 0, 0.3198], ["Sr", "4b", 0, 0.5, 0.1603], ["Bi", "2a", 0, 0, 0.8003], ["N", "2a", 0, 0, 0.1457], ["Te", "2a", 0, 0, 0.5173]], "relaxed_in": "r²SCAN+rVV10", "starting_structure": "a calculated one, made by putting other elements into a structure from the Materials Project or the Crystallography Open Database and relaxing it with the learned potential PET-OMat"}, "ground_state": {"method": "r²SCAN+rVV10", "program": "dft", "energy_above_hull_meV_per_atom": 31, "magnetic_order": "none"}, "notes_on_the_results": {"notes": ["The bands are r²SCAN's, corrected by a fit to HSE06's own levels at 64 k-points. Near the edges the fit misses a point that is left out of it by about 11 meV, on average.", "The bands have a gap of 0.94 eV, against a gap of 0.72 eV in r²SCAN with spin–orbit coupling. HSE06 was made self-consistent on a thin k-mesh, which can widen a narrow gap by about 0.05 eV.", "Within 0.3 eV of their top, the valence bands have maxima at Γ (one valley), at a point near k = (0.04, 0, 0.01) (one valley, in one spin–orbit branch, 0.19 eV lower) and at Γ (one valley, in one spin–orbit branch, 0.22 eV lower). Here k is in the reciprocal axes of the conventional cell. Valleys with a barrier of under 15 meV between them count as one. Where the coupling parts the spins, a valley that is named for a point may lie beside it. Where two bands cross, the interpolation can make the crossing look like a valley.", "The sums count the calculated bands' states within 1.2 eV of the band edges, with BoltzTraP2's limit on the Fermi function's argument (fd._FD_XMAX) set to 60. For the second set, our script finds the mean squared velocity at each energy in bins of 0.005 meV, on up to eight randomly shifted k-meshes.", "BoltzTraP2 interpolated the bands from 169 k-points that symmetry leaves distinct, and misses further points near the edges by about 2 meV. The crystal's lattice planes lie up to 8.5 Å apart, so each k-point near a band edge was put on a line of 12 across the zone, at right angles to those planes. As a check, the sums were repeated with lines of half as many, and with a Fourier series that is smoother from one line to the next, each time with other random shifts. That changes the given tables of Seebeck coefficients and conductivities by 1% or less, with a coefficient's size taken as at least 86 μV/K and at most 500.", "The undoped crystal's own electrons and holes change the coefficient by 10 μV/K or more up to 10¹⁸ per cm³ at 900 K, and the second set's often at heavier doping and lower temperature too. Those values hang on the gap, and on giving electrons and holes the same relaxation time.", "The undoped values hang on the gap, and the coefficient above all on the assumption that electrons and holes have the same relaxation time. At 600 and 900 K they hold only for a perfect crystal, since a real one's defects can outnumber so few carriers. At 300 K so few carriers cross the gap that they aren't given.", "The highest power factor is sought among the dopings of 10¹⁷ to 10²¹ per cm³ that give the coefficient the carriers' own sign, and leave the Fermi level within 0.5 eV of the gap. At 300 and 600 K its coefficient is under 100 μV/K in size, so the carriers' own conduction of heat would leave a poor thermoelectric."]}, "run_times": {"this_property": ["r²SCAN single point, 2 runs (7 atoms): 10 s (75 k-points) and 14 s (243 k-points) on 4 vCPUs (AMD EPYC).", "r²SCAN single point with band energies, 2 runs (7 atoms, 75 k-points): 10 s (bands at 13 k-points) and 24 s (bands at 50 k-points) on 4 vCPUs (AMD EPYC).", "r²SCAN+SOC single point with band energies, 3 runs (7 atoms, 75 k-points): from 11 s (bands at 29 k-points) to 18 s (bands at 51 k-points) on 16 vCPUs, summing to 46 s.", "r²SCAN+SOC single point with band energies, 2 runs (7 atoms, 75 k-points): 21 s (bands at 6 k-points) and 25 s (bands at 8 k-points) on 4 vCPUs (Intel Xeon).", "Gaussian-process model of a hybrid's correction to the bands, 4 runs: 2 to 3 s each on 4 vCPUs (Intel Xeon), summing to 10 s.", "HSE06+SOC single point with band energies, 3 runs (7 atoms, 25 k-points, light settings): from 1.9 min (bands at 22 k-points) to 4.2 min (bands at 18 k-points) on 16 vCPUs, summing to 8.1 min.", "r²SCAN+SOC single point with band energies (7 atoms, 75 k-points, bands at 85 k-points): 62 s on 16 vCPUs (Intel Xeon).", "BoltzTraP2, band interpolation and Boltzmann transport, 3 runs (7 atoms, 16 bands): from 12 s to 19 s (both of those: 169 irreducible k-points) on 4 vCPUs (AMD EPYC), summing to 45 s.", "BoltzTraP2, band interpolation and search for valleys (7 atoms, 16 bands, 90 irreducible k-points): 3 s on 4 vCPUs (AMD EPYC).", "Together these used 2.8 vCPU-hours."]}}